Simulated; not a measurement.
{"formula": "La2NiAu3", "space_group": "Pmm2", "property": "electric field gradients and quadrupole couplings", "method": {"name": "r²SCAN", "program": "our DFT code", "known_error": "These runs use's own PAW data, which differ from the ground state's."}, "notes": ["The gradients are for atoms at rest. Vzz is the tensor's principal value of largest size. A coupling is the size of eQVzz/h, for the isotope's tabulated quadrupole moment Q (Stone, IAEA, INDC(NDS)-0833, 2021). A site's number counts its element's sites in the structure's order.", "Spin–orbit coupling is left out, which can move the gradients at and beside Au. In our tests it moved some heavy elements' by next to nothing, and Bi's in Bi₂Se₃ by over half."], "caution": "Some of these results are doubtful; see the notes after them.", "structure": {"cell": {"a": 3.845, "b": 4.746, "c": 7.674}, "sites": [["La", "1a", 0, 0, 0], ["La", "1b", 0, 0.5, 0.4828], ["Ni", "1c", 0.5, 0, 0.2865], ["Au", "1c", 0.5, 0, 0.6227], ["Au", "1d", 0.5, 0.5, 0.1748], ["Au", "1d", 0.5, 0.5, 0.817]], "relaxed_in": "r²SCAN", "starting_structure": "a calculated one from the Alexandria database"}, "values": {"sites": {"La1": {"Vzz_1e21_V_per_m2": 0.82, "asymmetry": 0.96, "isotope": "139La", "quadrupole_coupling_size_MHz": 4.1, "highest_NQR_line_MHz": 0.791}, "La2": {"Vzz_1e21_V_per_m2": 2.42, "asymmetry": 0.21, "isotope": "139La", "quadrupole_coupling_size_MHz": 12.0, "highest_NQR_line_MHz": 2.57}, "Ni": {"Vzz_1e21_V_per_m2": -5.87, "asymmetry": 0.73, "isotope": "61Ni", "quadrupole_coupling_size_MHz": 23.0, "highest_NQR_line_MHz": 12.5}, "Au1": {"Vzz_1e21_V_per_m2": 28.6, "asymmetry": 0.07, "Vzz_axis": "along a", "isotope": "197Au", "quadrupole_coupling_size_MHz": 379, "highest_NQR_line_MHz": 190}, "Au2": {"Vzz_1e21_V_per_m2": -34.1, "asymmetry": 0.99, "isotope": "197Au", "quadrupole_coupling_size_MHz": 451, "highest_NQR_line_MHz": 260}, "Au3": {"Vzz_1e21_V_per_m2": 25.8, "asymmetry": 0.27, "Vzz_axis": "along a", "isotope": "197Au", "quadrupole_coupling_size_MHz": 341, "highest_NQR_line_MHz": 173}}}, "ground_state": {"method": "r²SCAN", "program": "our DFT code", "energy_above_hull_meV_per_atom": 44, "magnetic_order": "none"}, "notes_on_the_results": {"notes": ["By Löwdin's projections in our DFT code, Au1's d orbitals hold 9.66 electrons, and dxy + dx²−y² − (dxz + dyz)/2 − dz² is −0.02, with z along the axis of Vzz; Au2's d orbitals hold 9.60 electrons, and dxy + dx²−y² − (dxz + dyz)/2 − dz² is +0.01, with z along the axis of Vzz; Au3's d orbitals hold 9.67 electrons, and dxy + dx²−y² − (dxz + dyz)/2 − dz² is −0.01, with z along the axis of Vzz. These counts move charge from anions to cations, so they compare only between sites with like neighbours, and to about 0.03 electron. A positive imbalance makes Vzz more positive, but uneven p orbitals, which aren't counted, often outweigh it.", "The gradient at Au1, Au2 and Au3 is less sure than the known error says. Those of linear gold(I) were 11 to 38% too small, and those of square-planar gold(III) up to 1.9 mm/s off, most of all where the measured one is near zero.", "The gradient at Ni is less sure than the known error says. In our repeats of gradients over 0.3 × 10²¹ V/m² that passed our other checks, our DFT code's and VASP's sizes differed by over a quarter at 17 of 48 sites of Ni, against 4% of the sites of most other elements.", "At La1, La2 and Ni, a coarser mesh of k-points may change the gradient by up to a quarter, or by 0.04 × 10²¹ V/m² where it is small.", "Where the asymmetry is near 1, Vzz's sign and axis say little."]}, "run_times": {"this_property": ["Our DFT code, r²SCAN single point with electric field gradients (6 atoms, 2,816 k-points): 92 s on 4 vCPUs (Intel Xeon).", "Our DFT code, r²SCAN single point with electric field gradients on a coarser k-mesh as a check (6 atoms, 1,296 k-points): 81 s on 4 vCPUs (Intel Xeon).", "Our DFT code, r²SCAN single point (6 atoms, 630 k-points): 57 s on 4 vCPUs (AMD EPYC).", "Together these used 15 vCPU-minutes."]}}